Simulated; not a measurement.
{"step": "CH3CH* → CH3C* + H*", "face": "Al₃Ti(110)", "about": "Part of a network of reactions for the thermal atomic layer deposition of Al3Ti on itself. The slab was cut from the crystal at rev-vdW-DF2's lattice (a = 3.833, c = 8.610 Å), and is 8.1 Å thick, with its lowest 57% of atoms held and Al outermost. In rev-vdW-DF2 it had the lowest surface energy of 23 endings of 9 low-index faces that aren't polar, each in its smallest cell, at chemical potentials midway between those of the film's equilibria with its two neighbouring solids. In rev-vdW-DF2's tests of this slab with Cl, CO and an adatom, a finer k-mesh than the energies' moved an energy of adsorption by up to 0.03 eV (1.9%), a wider cell (where the site was the same) by 0.007 eV (0.5%), and more held layers by 0.07 eV (4.5%), where the percentages are of those energies' mean size.", "method": "Plane-wave PAW DFT in our DFT code. rev-vdW-DF2 made the structures and vibrations, from starts that learned potentials proposed, and r²SCAN+rVV10, optB88-vdW and RPBE are single points on those structures. optB88-vdW is close kin to rev-vdW-DF2, so their agreement shows little, and RPBE has no dispersion, so it binds large fragments too weakly. A star marks what is adsorbed. Each fragment is alone in its cell on a clean face, where a film that grows is crowded and rough. Energies are electronic, with no zero-point energy unless they say so. The slab is Al66Ti18, with its lowest 48 atoms held, in a cell of 1.40 nm² by 25 Å, with a dipole correction. Its k-mesh is 2×2 shifted for structures and 3×3 shifted for energies, which are extrapolated from a Gaussian smearing of 0.2 eV. Each energy had a search for lower electronic states. rev-vdW-DF2's also tested for a magnet, and the other methods have spin only where it found one. Wavenumbers are with the slab held still, so by the reduced mass the stretch of a bond to one of its atoms is too low, by up to about half where that atom is much the lighter. Reactants and products are each at their lowest found, and apart, from runs that aren't among those timed here. Atoms count as bonded within 1.22 times the sum of their covalent radii plus 0.1 Å, and hollows of different stacking aren't told apart.", "search": "The learned potential PET-MAD began 18 scans and 40 guesses with the bonds half made, and refined the lowest, which it also tried at 24 other places. Another learned potential climbed from 32 copies of the lowest tops. DFT tried 2 of the lowest paths, and a lower one may exist. Moves between sites and conformers are taken to be faster than the step. One calculator jumped between all these structures, which is the likely cause of any warning on its trajectory's energy.", "known_errors": ["Against 15 barriers of small molecules on Ru, Rh, Ir and NiAl, derived from measurements (three are those of functionals that match molecular beams, one of them RPBE), the mean absolute error was 0.41 eV (46% of the mean size) in rev-vdW-DF2, 0.50 (55%) in r²SCAN+rVV10, 0.35 (39%) in optB88-vdW and 0.16 (18%) in RPBE. On average rev-vdW-DF2 put the 7 from the gas 0.56 eV (77%) too low, the 5 splittings on the surface 0.29 eV (31%) too low and the 3 recombinations 0.28 eV (22%) too high. In rev-vdW-DF2, 29 differences between them of over 0.2 eV (0.87 on average) were 58% off, and 86% had the right sign. So rev-vdW-DF2 missed our pass mark (0.2 eV and 25%, with differences under 50% off and 85% right in sign). RPBE met it. Trends between faces are barely tested. No measured case had a halogen, a precursor or a large ligand, or was on Mo or a silicide.", "A random 162 steps were searched again on PET-MAD alone, about three times as hard and from another seed. In rev-vdW-DF2 its top was over 0.1 eV lower (about 14% of a typical barrier) in 24, and that much higher in 11. Only 10 of the lower ones were converged saddles that lead to the products, and those were at most 0.5 eV lower.", "As a test of the program alone, VASP made r²SCAN+rVV10 single points on the same structures for 1099 steps of smaller fragments without spin. Its barriers differed from our DFT code's by a mean 0.004 eV (0.6% of their mean size), and by at most 0.03."], "outcome": "The top is a saddle that was converged on DFT's forces, with a negative curvature along its mode. DFT relaxations from its two sides gave the structures before and after it. Those could stop at 0.05 eV/Å, so either may be a shelf and no true minimum.", "top_above_the_reactants_eV": {"rev-vdW-DF2": 0.48, "r²SCAN+rVV10": 0.53, "optB88-vdW": 0.52, "RPBE": 0.61, "range": "0.13 eV, 24% of their mean size (0.05 eV without RPBE)"}, "reaction_energy_eV": {"rev-vdW-DF2": 0.18, "r²SCAN+rVV10": 0.22, "optB88-vdW": 0.17, "RPBE": 0.35, "range": "0.18 eV, 78% of their mean size (0.05 eV without RPBE)", "signs": "agree"}, "rates": {"about": "By transition-state theory, at kT/h over the highest in free energy of the top and the two sides, with no tunnelling, diffusion or count of equivalent paths. Where two fragments meet, a constant is per site, and is to be multiplied by both coverages. The adsorbate's atoms vibrate harmonically on a rigid slab, with imaginary modes and those under 50 cm⁻¹ raised to that, which understates the entropy of what is loosely bound.", "°C": [200, 300, 400], "forward": {"rev-vdW-DF2_zero_point_change_to_the_top_eV": -0.15, "rev-vdW-DF2_prefactor_over_the_top_at_300_°C_per_s": "6.4e+12", "log10_rate_constant_per_s": {"rev-vdW-DF2": [9.2, 9.9, 10.4], "r²SCAN+rVV10": [8.7, 9.5, 10.1], "optB88-vdW": [8.8, 9.5, 10.1], "RPBE": [7.8, 8.7, 9.4], "range": [1.4, 1.2, 1.0], "range_without_RPBE": [0.5, 0.4, 0.3]}}, "backward": {"rev-vdW-DF2_zero_point_change_to_the_top_eV": -0.04, "rev-vdW-DF2_prefactor_over_the_top_at_300_°C_per_s": "1.2e+13", "log10_rate_constant_per_s": {"rev-vdW-DF2": [10.2, 10.8, 11.2], "r²SCAN+rVV10": [10.2, 10.8, 11.2], "optB88-vdW": [9.7, 10.3, 10.8], "RPBE": [10.7, 11.2, 11.5], "range": [1.0, 0.9, 0.7], "range_without_RPBE": [0.5, 0.5, 0.4]}}}, "in_rev-vdW-DF2": {"apart": {"CH3CH*": "C to 2 Al and 1 Ti; H to 1 Ti", "CH3C*": "C to 2 Al and 1 Ti", "H*": "H to 2 Al and 1 Ti"}, "along_the_path": {"before": {"eV_against_the_top_on_the_structures_mesh": -0.51, "parting_C1–H2_Å": 1.14, "bonded": "C to 2 Al and 1 Ti; H to 1 Ti"}, "top": {"eV_against_the_top_on_the_structures_mesh": 0.0, "parting_C1–H2_Å": 1.64, "bonded": "C to 2 Al and 1 Ti; H to 1 Al and 1 Ti"}, "after": {"eV_against_the_top_on_the_structures_mesh": -0.28, "parting_C1–H2_Å": 2.4, "bonded": "C to 2 Al and 1 Ti; H to 2 Al and 1 Ti"}}, "at_the_top": {"bonds_to_the_slab_Å": {"C1–Al(s)": [2.0, 2.03], "C1–Ti(s)": [2.15], "H2–Ti(s)": [1.79], "H2–Al(s)": [1.92]}, "own_bonds_Å": {"C1–C3": 1.53, "C3–H4": 1.1, "C3–H5": 1.11, "C3–H6": 1.11}, "bader_charge_e": -2.08, "bader_charges_e": {"C1": -1.61, "H2": -0.48, "C3": 0.03, "H4": -0.0, "H5": -0.01, "H6": -0.01}, "work_function_eV": {"clean": 4.3, "with_it": 4.16}, "d_band_centre_of_the_bonded_atoms_when_clean_eV": 1.23, "largest_move_of_a_slab_atom_Å": 0.23, "wavenumbers_cm-1": "740i 133 163 185 307 326 451 478 978 1001 1017 1345 1414 1427 1540 2869 2912 2973", "structure_Å": "C1 0.00 0.00 0.79; H2 0.53 1.53 0.52; C3 -0.06 0.32 2.28; H4 -0.17 -0.57 2.91; H5 0.85 0.85 2.61; H6 -0.92 0.99 2.50; Ti(s) -0.05 1.03 -1.10; Al(s) -1.49 -1.18 0.06; Al(s) 1.39 -1.26 0.10; Al(s) 1.27 3.22 -0.01"}}, "run_times": ["a search for a fragment's poses with the learned potential PET-MAD (90 atoms): 147 s on 16 vCPUs (AMD EPYC).", "a search for a step's saddles with the learned potential PET-MAD (90 atoms): 693 s on 16 vCPUs (AMD EPYC).", "rev-vdW-DF2 search for a saddle and its ends in our DFT code, with the learned potential PET-MAD choosing the steps (90 atoms): 435 s on 16 vCPUs (AMD EPYC).", "rev-vdW-DF2 relaxation of a slab in our DFT code (84 atoms): 22 s on 16 vCPUs (AMD EPYC).", "rev-vdW-DF2 single point on a slab in our DFT code, with a search for lower electronic states, 3 runs (84 to 90 atoms): 16 to 414 s each on 16 vCPUs (AMD EPYC, Intel Xeon).", "r²SCAN+rVV10 single point on a slab in our DFT code, with a search for lower electronic states, 2 runs (84 to 90 atoms): 87 to 114 s each on 16 vCPUs (AMD EPYC).", "optB88-vdW single point on a slab in our DFT code, with a search for lower electronic states, 2 runs (84 to 90 atoms): 23 to 40 s each on 16 vCPUs (AMD EPYC).", "RPBE single point on a slab in our DFT code, with a search for lower electronic states, 2 runs (84 to 90 atoms): 21 to 65 s each on 16 vCPUs (AMD EPYC, Intel Xeon).", "searches for saddles and their ends with a learned potential, and not DFT (90 atoms): 21 s on one shared H100.", "rev-vdW-DF2 force constants of an adsorbate by finite differences in our DFT code (90 atoms): 368 s on 16 vCPUs (AMD EPYC)."]}